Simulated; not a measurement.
{"formula": "ZnIn2GeN4", "space_group": "I-42m", "property": "electronic permittivity and Born charges", "method": {"name": "HSE06 perturbation theory, with the ions held, on the structure from r²SCAN", "program": "dft", "known_error": "In our tests of HSE06 on 19 crystals without moments, the electronic permittivity was typically 2% from the measured one, and at worst 35% too low."}, "notes": ["Those differ slightly, which adds to the error of any difference between the runs, and can by itself fail a check.", "The indices and the reflectance, at normal incidence, hold well below the gap and above the vibrations, and the polarisability is by Clausius and Mossotti's relation. A single permittivity is a mean over directions, and the single index and the reflectance follow from the mean electronic permittivity. The principal indices are listed lowest first, and the birefringence is their spread.", "Tensors have x along a and y in the plane of a and b, and a Born tensor is that of the atom at its site's listed position, with a row for each direction of the field.", "The structure's stability wasn't tested in HSE06."], "caution": "Some of these results are doubtful; see the notes after them.", "structure": {"cell": {"a": 4.774, "c": 9.396}, "sites": [["Zn", "2a", 0, 0, 0], ["In", "4d", 0, 0.5, 0.25], ["Ge", "2b", 0, 0, 0.5], ["N", "8i", 0.2318, 0.2318, 0.3896]], "relaxed_in": "r²SCAN", "starting_structure": "a calculated one from the Alexandria database"}, "values": {"electronic_permittivity": 6.07, "refractive_index": 2.46, "principal_refractive_indices": [2.46, 2.46, 2.473], "birefringence": 0.013, "reflectance_below_the_gap": 0.179, "electronic_polarisability_Å3_per_formula_unit": 16.1, "electronic_permittivity_tensor": [[6.05, 0, 0], [0, 6.05, 0], [0, 0, 6.12]], "born_charges_e": [{"site": "Zn", "mean": 2.15, "tensor": [[2.33, 0, 0], [0, 2.33, 0], [0, 0, 1.8]]}, {"site": "In", "mean": 2.9, "tensor": [[2.86, 0.09, 0], [-0.09, 2.86, 0], [0, 0, 2.99]]}, {"site": "Ge", "mean": 3.16, "tensor": [[3.08, 0, 0], [0, 3.08, 0], [0, 0, 3.32]]}, {"site": "N", "mean": -2.78, "tensor": [[-2.78, -0.19, 0.3], [-0.19, -2.78, 0.3], [0.27, 0.27, -2.77]]}]}, "ground_state": {"method": "r²SCAN", "program": "dft", "energy_above_hull_meV_per_atom": 47, "magnetic_order": "none"}, "notes_on_the_results": {"notes": ["The field's first k-mesh was too coarse, so HSE06's response is from a finer one.", "Where the gap without exact exchange is narrow or closed, as it is here, HSE06's electronic permittivity can be far off.", "The remaining notes are on the crystal's structure and ground state.", "At its size, the gap in r²SCAN is typically 20 to 40% too narrow, by our tests, and can be under half the real one."]}, "run_times": {"this_property": ["HSE06 single point (8 atoms, 75 k-points): 17 s on 16 vCPUs (AMD EPYC).", "HSE06 DFPT permittivity and Born charges with their ground state (8 atoms, 75 k-points): 5.5 min on 16 vCPUs (AMD EPYC).", "r²SCAN DFPT permittivity and Born charges with their ground state (8 atoms, 75 k-points): 55 s on 4 vCPUs (AMD EPYC).", "r²SCAN DFPT permittivity and Born charges with their ground state (8 atoms, 400 k-points, further k-points of its own for the field's response): 27 s on 16 vCPUs (AMD EPYC).", "HSE06 DFPT permittivity and Born charges with their ground state (8 atoms, 432 k-points, further k-points of its own for the field's response): 2.4 min on 32 vCPUs (AMD EPYC).", "Together these used 3.0 vCPU-hours."]}}